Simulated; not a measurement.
{"formula": "Ca3GeSi2O9", "space_group": "P-1", "property": "orbital make-up of the electronic states", "method": {"name": "r²SCAN, with Löwdin's projections of the states", "program": "our DFT code", "known_error": "In our tests on 61 crystals, our DFT code and VASP agreed within 0.05 eV on a centre and 1 point on a share nine times in ten, but another choice of orbitals often changes a share by 10 to 60% of itself, and typically moves a centre by 0.1 eV, or by 0.3 for an early metal's d and 0.7 for a metal's p."}, "notes": ["Our DFT code projects the states on free atoms' orbitals, made orthogonal by Löwdin's method, and our own script averages over energy, so counts and shares are approximate.", "A shell's centre is the mean energy of the middle 80% of its filled states, over all its element's atoms, and its marks are the means around their 10% and 90% points. Its count includes its share of the bonds, so a formally empty shell has one too.", "What a shell has below the lowest energy that is counted, as in the 2s bands of N, O and F, is left out, so its count can be short.", "Energies are from the valence-band top, and states are counted down to −12 eV, or −17 for Ge 4s. A shell may have gaps between its marks, so its centre is a mean and needn't be a level. Weight in a distant band can pull a mark far out, and the centre too.", "The shares of the highest filled and the lowest empty state are means over any states that are degenerate with them. Those within 0.3 eV can differ, since a flatter band nearby can outweigh that state.", "The empty d shell of Ca is projected on for the shares, and not for the counts.", "The d shell of Ca is wide enough to take in part of the neighbours' states, so its weight in the filled states can be too high.", "The remaining notes are on the crystal's structure and ground state.", "The gap in r²SCAN is typically 20 to 30% too narrow, by our tests."], "caution": "Some of these results are doubtful; see the notes after them.", "structure": {"cell": {"a": 7.141, "b": 7.398, "c": 7.987, "alpha": 103.35, "beta": 95.09, "gamma": 90.45}, "sites": [["Ca", "2i", 0.0323, 0.2564, 0.0067], ["Ca", "2i", 0.2659, 0.9206, 0.7099], ["Ca", "2i", 0.2668, 0.4319, 0.7074], ["Ge", "2i", 0.2279, 0.109, 0.3183], ["Si", "2i", 0.2265, 0.5522, 0.3191], ["Si", "2i", 0.4436, 0.7722, 0.1017], ["O", "2i", 0.0228, 0.0333, 0.1874], ["O", "2i", 0.0334, 0.5671, 0.2013], ["O", "2i", 0.238, 0.1259, 0.5347], ["O", "2i", 0.2305, 0.6358, 0.5229], ["O", "2i", 0.2738, 0.3306, 0.2801], ["O", "2i", 0.2989, 0.7237, 0.9304], ["O", "2i", 0.3323, 0.2362, 0.9064], ["O", "2i", 0.4024, 0.6383, 0.2368], ["O", "2i", 0.4158, 0.9874, 0.2156]], "relaxed_in": "r²SCAN", "starting_structure": "a calculated one from the Materials Project"}, "values": {"filled_shells": {"Ge 4s": {"electrons_per_atom": 0.6, "centre_eV": -7.51, "lower_mark_eV": -14.7, "upper_mark_eV": -4.1}, "Ge 4p": {"electrons_per_atom": 1.0, "centre_eV": -3.68, "lower_mark_eV": -6.0, "upper_mark_eV": -1.4}, "Si 3p": {"electrons_per_atom": 0.9, "centre_eV": -3.66, "lower_mark_eV": -6.4, "upper_mark_eV": -1.4}, "O 2p": {"electrons_per_atom": 5.2, "centre_eV": -1.92, "lower_mark_eV": -5.0, "upper_mark_eV": -0.3}}, "shares_within_0.3_eV_of_the_valence_band_top_percent": {"O 2p": 95, "Ca 3d": 2, "the rest": 2}, "shares_within_0.3_eV_of_the_conduction_band_bottom_percent": {"Ge 4s": 9, "O 2p": 9, "Ca 3d": 2, "Ge 4p": 1, "Si 3p": 1, "the rest": 78}, "shares_of_the_highest_filled_state_percent": {"O 2p": 97, "Ca 3d": 1, "the rest": 2}, "shares_of_the_lowest_empty_state_percent": {"Ge 4s": 8, "O 2p": 6, "Ca 3d": 2, "Ge 4p": 1, "Si 3p": 1, "the rest": 82}}, "ground_state": {"method": "r²SCAN", "program": "our DFT code", "energy_above_hull_meV_per_atom": 10, "magnetic_order": "none"}, "notes_on_the_results": {"notes": ["The rest of the states lies in shells that aren't named, such as most elements' outer s, or in no orbital, as between the atoms. At the conduction-band bottom it is so large that the named shells are a poor description. Most metals' empty p shells aren't projected on, so their neighbours' counts and shares take in part of that weight."]}, "run_times": {"this_property": ["Our DFT code, r²SCAN single point with density of states, 2 runs (30 atoms, 4×4×4 k-mesh, 448-point k-mesh for the density of states): 70 to 82 s each on 16 vCPUs (AMD EPYC).", "Of these, the runs added for the analysis of the shells (methods run: r²SCAN) used 19 vCPU-minutes.", "Of these, the runs added for the analysis of the band edges (methods run: r²SCAN) used 22 vCPU-minutes.", "A calculation may also rest on runs that weren't added for it."]}}